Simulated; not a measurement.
{"material": "amorphous Ge₃₀Sb₈Se₃₅Te₂₇", "nominal_atomic_percent": {"Ge": 30.0, "Sb": 8.0, "Se": 35.0, "Te": 27.0}, "how_its_cells_were_made": "A learned potential (a NEP) cooled 6 melts of about 100 atoms (starting temperature 1200 K) at 0.7 K/ps, under 0.3 GPa, and another, PET-MAD, annealed them. VASP, in r²SCAN+rVV10 without spin, then relaxed each glass's atoms and volume at 0 K. The melts were cooled under a load, which was chosen to bring six trial glasses near their measured densities. So fast a quench leaves more disorder than a real glass has, and the composition may really crystallise or unmix.", "cell": "Number 2 of 6. One cell's values scatter about the glass's.", "atoms_in_the_cell": {"Ge": 30, "Sb": 8, "Se": 35, "Te": 27}, "structure": {"method": "A learned potential's quench, last relaxed in r²SCAN+rVV10 by our DFT code.", "cubic_cell_side_angstrom": 14.592, "positions_angstrom": {"Ge": [[3.8, 8.31, 13.34], [11.46, 8.94, 14.56], [10.97, 9.49, 5.88], [3.26, 7.87, 5.42], [1.64, 2.97, 12.17], [6.92, 12.32, 1.95], [12.52, 0.44, 0.32], [8.18, 12.07, 5.12], [3.04, 0.31, 6.92], [3.97, 4.81, 3.68], [1.72, 14.59, 13.71], [6.7, 10.0, 12.71], [13.24, 6.95, 2.37], [5.17, 6.27, 1.77], [6.66, 14.01, 7.87], [2.03, 7.73, 10.44], [10.35, 3.47, 4.82], [0.21, 5.15, 9.69], [1.7, 12.11, 5.02], [9.6, 5.18, 11.26], [5.11, 10.05, 4.07], [1.18, 5.49, 6.56], [0.28, 12.84, 8.1], [0.25, 1.9, 6.4], [7.85, 12.62, 11.48], [8.33, 2.72, 8.19], [9.63, 8.91, 11.24], [3.66, 4.5, 11.94], [7.15, 2.53, 11.66], [14.48, 6.36, 13.42]], "Sb": [[2.87, 11.36, 1.27], [13.75, 14.57, 11.0], [10.77, 6.42, 7.15], [11.09, 4.64, 0.1], [10.97, 0.36, 3.63], [4.54, 10.32, 9.61], [11.11, 11.45, 9.57], [9.04, 0.8, 13.27]], "Se": [[14.18, 7.35, 10.31], [8.66, 8.62, 13.36], [9.06, 7.05, 9.85], [0.95, 7.79, 5.93], [11.45, 1.72, 5.94], [11.53, 5.92, 12.43], [7.75, 13.9, 3.71], [5.47, 9.22, 0.18], [7.82, 4.71, 12.71], [1.2, 2.18, 14.43], [1.73, 0.14, 4.96], [14.07, 3.55, 11.28], [2.69, 12.95, 8.22], [11.97, 2.04, 13.32], [4.56, 12.23, 3.23], [2.19, 2.22, 7.96], [13.63, 0.26, 8.15], [14.17, 11.56, 6.29], [13.74, 4.66, 7.6], [12.33, 8.55, 7.57], [2.21, 9.56, 8.88], [5.3, 0.66, 6.37], [3.55, 13.73, 0.3], [11.83, 9.77, 11.43], [9.72, 2.49, 2.75], [9.08, 8.05, 5.98], [8.75, 0.44, 7.44], [3.62, 8.43, 3.08], [6.07, 13.87, 10.15], [8.66, 10.46, 9.66], [6.99, 13.83, 13.52], [14.24, 12.06, 10.29], [6.76, 11.77, 7.01], [4.31, 9.82, 6.29], [10.87, 7.04, 1.54]], "Te": [[13.78, 4.59, 0.9], [10.61, 12.11, 6.04], [10.4, 3.19, 9.76], [7.61, 5.85, 2.82], [13.53, 1.07, 2.6], [11.13, 10.81, 2.03], [1.45, 4.16, 4.31], [6.1, 3.31, 9.31], [2.71, 5.43, 8.82], [3.89, 11.83, 11.87], [4.91, 2.46, 13.13], [5.0, 2.45, 3.23], [10.28, 13.93, 11.0], [8.22, 4.31, 6.12], [12.64, 9.44, 3.9], [5.29, 7.99, 11.17], [6.5, 3.78, 1.3], [0.51, 11.82, 2.62], [10.28, 13.76, 0.73], [14.07, 13.18, 13.75], [2.67, 6.02, 14.12], [12.03, 5.44, 4.68], [14.27, 8.65, 0.32], [4.8, 5.88, 5.99], [7.71, 9.99, 3.47], [2.11, 0.54, 11.12], [1.93, 10.1, 12.79]]}}, "density": {"method": "The volume that VASP's r²SCAN+rVV10 gave after the learned potential's quench.", "known_error": "It was about 4% under the measured density in 32 chalcogenide glasses and films.", "g_per_cm3": 5.0}, "thermal_conductivity": {"method": "Calculated by the harmonic theory of Allen and Feldman, in r²SCAN+rVV10 without spin, by our plane-wave PAW DFT code. That relaxed the cell's atoms again at its volume, to 0.003 eV/Å, and found its force constants by perturbation theory, at 300 eV and Γ. They were interpolated to 4×4×4 wavevectors, with the long-ranged forces of the Born charges. A mode's diffusivity sums its couplings to the others by the heat flux, and we gave that sum's delta function a Gaussian's standard deviation of 0.35 meV, which is four spacings of the lower half of the modes. The modes have Bose–Einstein statistics, and the structure is frozen at every temperature. Anharmonicity, the long free paths of sound waves, any electrons' heat and a film's interfaces are left out.", "known_error": "It usually reads low, and it failed its check on changes. For about 35 chalcogenide glasses and films at room temperature, it gave a median of about 0.75 of the measured value, and 0.6 to 1.15 for eight in ten. Most bulk selenides read about 0.7, as did Ge₂Sb₂Te₅, the best-measured film, while one laboratory's films and two Te-rich glasses mostly read high. It followed the changes among bulk Ge–Ga–Se glasses, but among like tellurides it did worse than assuming none. Other temperatures are unchecked, and many such glasses soften or crystallise below 600 K.", "at_300_k_w_per_m_k": 0.142, "along_x_y_and_z_at_300_k_w_per_m_k": [0.124, 0.149, 0.154], "by_temperature_w_per_m_k": {"100 K": 0.131, "150 K": 0.138, "200 K": 0.14, "250 K": 0.142, "300 K": 0.142, "400 K": 0.143, "500 K": 0.143, "600 K": 0.144}}, "dielectric_response": {"method": "Perturbation theory in r²SCAN+rVV10 by our DFT code, on one shifted k-point, with the ions' part from the harmonic modes at Γ. One soft mode can dominate that part in a cell.", "known_error": "These weren't checked against measurements, and defect levels in a quenched cell's gap can inflate them. In 99 chalcogenide cells the electronic constant was a median 6% above that of a method in VASP, and the static one 9%. In this cell, the program warned that the k-points may be too few for this response.", "electronic_dielectric_constant": 11.6, "static_dielectric_constant": 20.2, "mean_born_charges_e": {"Ge": 2.3, "Sb": 3.2, "Se": -1.85, "Te": -1.11}}, "run_times": ["r²SCAN+rVV10 relaxation, perturbation theory with a field and Allen–Feldman sums in our DFT code (100 atoms): 1,129 s on 16 vCPUs (AMD EPYC)."]}